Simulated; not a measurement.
{"formula": "K2Zn(CN)4", "space_group": "Fd-3m", "property": "relaxed structure and ground state", "method": {"name": "r²SCAN+D3", "program": "dft", "in_general": "The crystal is relaxed with density functional theory in a plane-wave PAW code, using r²SCAN+D3, with spin. That is r²SCAN, a meta-GGA functional, with the D3(BJ) correction for dispersion forces. DFT starts from a learned potential's guess (PET-MAD or PET-OMat) where that lies near the starting structure, and from the starting structure too where the guess goes far. A few collinear magnetic orders are tried wherever a moment survives, and the relaxation keeps the starting symmetry unless such an order lowers it. All this is at 0 K, for perfectly ordered crystals, without zero-point energy, spin–orbit coupling or a Hubbard U. D3 adds an attraction between pairs of atoms, whose strength goes by their elements and their numbers of neighbours. It is used with Becke–Johnson damping and without its three-body term. D4 has one, but its pair terms differ too, since they depend on charges and have other fitted numbers. In the binding between layers, chains or molecules, that difference outweighed the triples in about half of 38 crystals that we compared. For some elements the pairs' strength can change abruptly with the number of neighbours, which put steps of up to 75 meV per atom in the energies of their measured crystals as we scaled the cells. Such steps turned up with Cr, Mn, Fe, Co, Ni, Ge, Mo, Tc, Ru, Pd, In, Sn, W, Re, Tl and Pb, though seldom with some of them."}, "structure": {"origin_choice": 2, "cell": {"a": 12.433}, "sites": [["K", "16c", 0, 0, 0], ["Zn", "8b", 0.375, 0.375, 0.375], ["C", "32e", 0.2825, 0.2825, 0.2825], ["N", "32e", 0.2286, 0.2286, 0.2286]], "relaxed_in": "r²SCAN+D3", "starting_structure": "a calculated one from the Materials Project", "before_relaxation": {"space_group": "Fd-3m", "origin_choice": 2, "cell": {"a": 12.698}, "sites": [["K", "16c", 0, 0, 0], ["Zn", "8b", 0.375, 0.375, 0.375], ["C", "32e", 0.2835, 0.2835, 0.2835], ["N", "32e", 0.2301, 0.2301, 0.2301]]}}, "values": {"volume_Å3_per_atom": 21.84, "density_g_per_cm3": 1.71, "formation_energy_eV_per_atom": -0.2, "band_gap_eV": 6.54, "least_direct_gap_eV": 6.62, "magnetic_order": "none"}, "notes_on_the_results": {"notes": ["Relaxed K₂Zn(CN)₄: space group Fd-3m, 22 atoms in the primitive cell, 21.84 Å³ per atom, 1.71 g/cm³", "Neighbours: K has 6 N at 2.87 Å [KN₆ octahedron, angles 79 to 101°]. Zn has 4 C at 1.99 Å [ZnC₄ tetrahedron]. C has 1 N at 1.16 Å and 1 Zn at 1.99 Å (N–C–Zn 180°). N has 1 C at 1.16 Å and 3 K at 2.87 Å.", "Formation energy: −0.200 eV per atom, from bcc K (space group Im-3m), hcp Zn (space group P6_3/mmc), graphite (space group P6_3/mmc) and N₂ molecules.", "Magnetism: no moments survive from a start with parallel spins.", "Band gap (r²SCAN+D3): 6.54 eV, indirect, from X to Γ. The least direct gap is 6.62 eV, at X."]}, "run_times": {"this_calculation": ["The learned potential PET-MAD, first guess at the structure, which DFT may not use (22 atoms): 9 s on 4 vCPUs (AMD EPYC).", "r²SCAN+D3 single point, 2 runs (22 atoms): 7 s (5×5×5 k-mesh) and 8 s (3×3×3 k-mesh, spin-polarised) on 4 vCPUs (AMD EPYC).", "r²SCAN+D3 relaxation (22 atoms, 3×3×3 k-mesh, 5 steps): 10 s on 4 vCPUs (AMD EPYC).", "r²SCAN+D3 single point with band energies (22 atoms, 3×3×3 k-mesh, bands at 22 k-points): 8 s on 16 vCPUs (AMD EPYC).", "r²SCAN+D3 single point with band energies, 2 runs (22 atoms, 3×3×3 k-mesh): 11 s (bands at 11 k-points) and 25 s (bands at 18 k-points) on 4 vCPUs.", "s-dftd3, D3 dispersion energies at several volumes (22 atoms): 1 s on 4 vCPUs (Intel Xeon).", "Together these used 6.9 vCPU-minutes."]}}